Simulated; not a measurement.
{"formula": "BiNb3O9", "space_group": "P2_1/m", "property": "Seebeck coefficient against doping and temperature", "of": {"carriers": "electrons"}, "method": {"name": "Boltzmann equation at a constant relaxation time, on HSE06's bands with spin–orbit coupling, as our own script fitted them to its levels and r²SCAN's", "program": "The DFT code and BoltzTraP2 26.3.1", "known_error": "In our only tests with gaps over 1 eV in r²SCAN, on three oxides and TiCoSb, whose gaps reach 2.2 eV, it fell short of all 14 measured coefficients, typically by a third. Our checks add no k-points between the lines that a note describes, so a value can occasionally be off by several times what they show, above all where many bands cross near an edge, as in a supercell."}, "notes": ["Each mass is that of one parabolic band with as many electrons and the same conductivity or Seebeck coefficient.", "The values without an axis are for grains of all orientations side by side. In so low a symmetry the axes are the conductivity's principal ones, which are found anew at each doping and temperature.", "While one sign of carrier conducts, the coefficient depends on how the relaxation time changes with energy, and not on its length. The second set of values has scattering in proportion to the density of states, which in doped crystals missed measurements by more, nearly always falling short, and sometimes had the wrong sign.", "The highest power factor is sought among the dopings of 10¹⁷ to 10²¹ per cm³ that give the coefficient the carriers' own sign, and leave the Fermi level within 0.5 eV of the gap.", "Doping only moves the Fermi level in the static crystal's bands, which is crude at 10²¹ per cm³. Phonon drag and polarons are left out, and whether the crystal can be so doped or so heated isn't calculated."], "values": {"net_doping_per_cm3": [1e+18, 1e+19, 1e+20, 1e+21], "seebeck_coefficient_microvolt_per_K": {"300 K": [-591, -395, -213, -82], "600 K": [-701, -503, -308, -130], "900 K": [-748, -549, -352, -161]}, "seebeck_coefficient_with_scattering_by_density_of_states_microvolt_per_K": {"300 K": [-502, -306, -128, -51], "600 K": [-622, -424, -233, -83], "900 K": [-685, -487, -291, -113]}, "seebeck_coefficient_by_axis_microvolt_per_K": {"best conducting": {"300 K": [-605, -409, -228, -87], "600 K": [-712, -514, -318, -134], "900 K": [-753, -554, -357, -162]}, "second": {"300 K": [-554, -357, -172, -50], "600 K": [-658, -460, -266, -101], "900 K": [-720, -522, -326, -148]}, "third": {"300 K": [-580, -383, -197, -74], "600 K": [-688, -490, -296, -129], "900 K": [-746, -548, -351, -168]}}, "conductivity_over_relaxation_time_1e18_per_ohm_m_s": {"300 K": [0.025, 0.24, 2.3, 17], "600 K": [0.018, 0.18, 1.8, 15], "900 K": [0.015, 0.14, 1.4, 12]}, "conductivity_over_relaxation_time_by_axis_1e18_per_ohm_m_s": {"best conducting": {"300 K": [0.049, 0.49, 4.7, 40], "600 K": [0.041, 0.4, 4.0, 36], "900 K": [0.034, 0.34, 3.3, 30]}, "second": {"300 K": [0.017, 0.16, 1.4, 6.2], "600 K": [0.0088, 0.087, 0.81, 5.2], "900 K": [0.0059, 0.059, 0.57, 4.3]}, "third": {"300 K": [0.008, 0.079, 0.71, 4.2], "600 K": [0.0052, 0.052, 0.5, 3.9], "900 K": [0.004, 0.04, 0.39, 3.4]}}, "fermi_level_above_the_conduction_band_bottom_eV": {"300 K": [-0.11, -0.05, 0.02, 0.13], "600 K": [-0.29, -0.17, -0.05, 0.11], "900 K": [-0.5, -0.32, -0.14, 0.07]}, "conductivity_mass_in_electron_masses": {"300 K": [1.1, 1.2, 1.2, 1.7], "600 K": [1.6, 1.6, 1.6, 1.9], "900 K": [1.9, 1.9, 2.0, 2.3]}, "seebeck_mass_in_electron_masses": {"300 K": [2.1, 2.1, 2.3, 2.8], "600 K": [2.5, 2.5, 2.5, 2.5], "900 K": [2.4, 2.4, 2.4, 2.3]}, "highest_power_factor_over_relaxation_time_1e10_W_per_m_K2_s": {"300 K": 13, "600 K": 27, "900 K": 33}, "doping_at_that_power_factor_per_cm3": {"300 K": 4e+20, "600 K": 6e+20, "900 K": 8e+20}, "seebeck_coefficient_at_that_power_factor_microvolt_per_K": {"300 K": -124, "600 K": -167, "900 K": -183}, "gap_of_these_bands_eV": 3.37}, "structure": {"cell": {"a": 5.379, "b": 7.533, "c": 8.259, "beta": 92.17}, "sites": [["Bi", "2e", 0.0384, 0.25, 0.4396], ["Nb", "2a", 0, 0, 0], ["Nb", "4f", 0.4756, 0.0073, 0.701], ["O", "2e", 0.0887, 0.25, 0.9833], ["O", "2e", 0.3471, 0.25, 0.6593], ["O", "2e", 0.4348, 0.25, 0.3108], ["O", "4f", 0.1556, 0.5569, 0.7885], ["O", "4f", 0.2651, 0.5386, 0.4662], ["O", "4f", 0.3201, 0.552, 0.1214]], "relaxed_in": "r²SCAN", "starting_structure": "a calculated one from the Alexandria database"}, "ground_state": {"method": "r²SCAN", "program": "dft", "energy_above_hull_meV_per_atom": 13, "magnetic_order": "none"}, "notes_on_the_results": {"notes": ["The bands are r²SCAN's, corrected by a fit to HSE06's own levels at 36 k-points. Near the edges the fit misses a point that is left out of it by about 3 meV, on average.", "The bands have a gap of 3.37 eV, against a gap of 2.59 eV in r²SCAN with spin–orbit coupling.", "Within 0.3 eV of their bottom, the conduction bands have minima at the zone-boundary point k = (0, 0, 0.5) (one valley), at the zone-boundary point k = (0.5, 0, 0) (one valley, 0.01 eV higher) and at the zone-boundary point k = (0, 0, 0.5) (one valley, 0.12 eV higher). Here k is in the reciprocal axes of the conventional cell. Valleys with a barrier of under 15 meV between them count as one. Where two bands cross, the interpolation can make the crossing look like a valley.", "The sums count the calculated bands' states within 1.2 eV of the band edges, with BoltzTraP2's limit on the Fermi function's argument (fd._FD_XMAX) set to 60. For the second set, our script finds the mean squared velocity at each energy in bins of 0.005 meV, on up to eight randomly shifted k-meshes.", "BoltzTraP2 interpolated the bands from 1,748 k-points that symmetry leaves distinct, and misses further points near the edges by about 1 meV. The crystal's lattice planes lie up to 8.3 Å apart, so each k-point near a band edge was put on a line of 16 across the zone, at right angles to those planes. As a check, the sums were repeated with lines of half as many, and with a Fourier series that is smoother from one line to the next, each time with other random shifts. That changes the given tables of Seebeck coefficients and conductivities by 1% or less, with a coefficient's size taken as at least 86 μV/K and at most 500.", "The remaining notes are on the crystal's structure and ground state.", "Without spin–orbit coupling, a wide gap in r²SCAN of an oxide of Bi is typically within about 10% of the measured edge of absorption."]}, "run_times": {"this_property": ["r²SCAN+SOC single point with band energies, 8 runs (26 atoms, 24 k-points): from 17 s (bands at 6 k-points) to 57 s (bands at 56 k-points) on 16 vCPUs (AMD EPYC), summing to 5.4 min.", "Gaussian-process model of a hybrid's correction to the bands, 3 runs: 2 to 3 s each on 4 vCPUs (AMD EPYC), summing to 7 s.", "HSE06+SOC single point with band energies, 4 runs (26 atoms, 12 k-points, light settings): from 68 s (bands at 6 k-points) to 90 s (bands at 9 k-points) on 32 vCPUs (AMD EPYC), summing to 5.3 min.", "r²SCAN+SOC single point with band energies, 21 runs (26 atoms, 24 k-points): from 38 s (bands at 69 k-points) to 6.4 min (bands at 68 k-points) on 16 vCPUs (Intel Xeon), summing to 52 min.", "BoltzTraP2, band interpolation and Boltzmann transport, 3 runs (26 atoms, 17 bands): from 16 s (881 irreducible k-points) to 30 s (1,748 irreducible k-points) on 4 vCPUs (AMD EPYC), summing to 68 s.", "BoltzTraP2, band interpolation and search for valleys (26 atoms, 17 bands, 311 irreducible k-points): 3 s on 4 vCPUs (AMD EPYC).", "Together these used 18 vCPU-hours."]}}